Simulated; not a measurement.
{"material": "amorphous Zn₃₉Sn₃₄Ga₂₇ oxide", "family": "amorphous oxide semiconductors", "design": {"base": "Zn", "second": "Ga", "second_percent": 27, "third": "Sn", "third_percent": 34, "fourth": null, "fourth_percent": 0}, "nominal_atomic_percent": {"Ga": 10.91, "O": 59.6, "Sn": 13.74, "Zn": 15.76}, "method": "The learned potential PET-MAD-S 1.6 cooled 6 melts of about 102 atoms (starting temperature 3200 to 4000 K) at 70 to 89 K/ps, with its pressure corrected to DFT's, to 45% of their starting temperature, and then to 300 K in a few ps. r²SCAN+rVV10 then relaxed each glass's atoms and volume at 0 K. Springs kept the hot anions from pairing. So fast a quench leaves more disorder than a real glass has, and the composition may really crystallise or unmix. VASP then calculated the cells in r²SCAN+rVV10 at one k-point, without spin. A cell counts as relaxed if no force is over 0.15 eV/Å. A learned potential proposes how the ions follow a strain or a field, and directions in which it slides are pinned. That can leave one cell's modulus a fifth too high. The moduli are Voigt's averages, an upper bound. Neighbours are counted within 1.32 times the cation's usual distance to its three nearest anions, and their means are over the cations. The mean bond length averages each kind of bond's median. The formation energy is from the elements' crystals and molecules, whose runs had their own cutoff and k-meshes, with no correction. The electrons' responses are plain r²SCAN's. ε∞ is from our DFT code, by perturbation theory on a 3×3×3 mesh, with the cells as VASP had relaxed them. The ions' part of κ is VASP's, with Born charges from a finite field at one k-point. The spectrum is VASP's, of independent electrons on a 3×3×3 mesh, with the empty bands raised by HSE06's shift. Tauc's line is fitted where α is 30,000 to 200,000 per cm, and no gap is given where it ends well below the cells' lowest transitions. The index is at 633 nm, from our DFT code's ε∞, with that spectrum's dispersion.", "check_against_measurements": {"summary": "Against measurements on dense films and bulk glasses of oxides and oxynitrides, this method's mean error, and its root-mean-square error in a change, were: density 1% low and 5% (45 cases); Young's modulus 18% low and 21% (29 cases); index 1% high and 3% (34 cases); dielectric constant κ 3% low and 37% (76 cases); Tauc gap 13% low and 23% (31 cases, and 1 with no value). Over amorphous materials of all sorts, they were 1% high and 2% for 50 bond lengths, and 1% high and 13% for 53 coordination numbers. No formation energy or thermal conductivity was compared. Those cases had ε∞ from VASP's finite field at one k-point, so the index and κ with our DFT code's ε∞ haven't been compared with measurements.", "properties": {"density": {"bar": "met", "least_change_taken_as_resolved": "12%"}, "Young's modulus": {"bar": "missed, with an error in a change of 21% (23% among films), against a bar of 11% and 64% for predicting no change", "least_change_taken_as_resolved": "26%"}, "refractive index": {"bar": "missed, with an error in a change of 4.1% among films, against a bar of 3.5% and 19% for predicting no change", "least_change_taken_as_resolved": "7%"}, "dielectric constant κ": {"bar": "missed, with an error in a change of 37% (45% among films), against a bar of 15% and 90% for predicting no change", "least_change_taken_as_resolved": "57%"}, "mean bond length": {"bar": "missed, with an error in a change of 2.7% among films, against a bar of 2% and 22% for predicting no change", "least_change_taken_as_resolved": "4%"}, "mean coordination number": {"bar": "missed, with an error in a change of 13% (15% among films), against a bar of 10% and 69% for predicting no change", "least_change_taken_as_resolved": "17%"}}}, "density_g_per_cm3": {"mean": 6.029, "standard_error": 0.048, "cells": 6}, "youngs_modulus_gpa": {"mean": 120.9, "standard_error": 6.012, "cells": 5}, "refractive_index": {"mean": 2.081, "standard_error": 0.006, "cells": 4}, "static_dielectric_constant": {"mean": 13.824, "standard_error": 0.454, "cells": 4}, "mean_coordination": {"mean": 4.988, "standard_error": 0.045, "cells": 6}, "mean_bond_length_angstrom": {"mean": 2.002, "standard_error": 0.003, "cells": 6}, "formation_energy_ev_per_atom": {"mean": -1.769, "standard_error": 0.006, "cells": 6}, "reuss_lower_bound_on_youngs_modulus_gpa": 111.879, "neighbours": {"Ga": {"O": {"number": 4.652, "median_distance_angstrom": 1.9}}, "O": {"Ga": {"number": 0.846, "median_distance_angstrom": 1.9}, "Sn": {"number": 1.355, "median_distance_angstrom": 2.067}, "Zn": {"number": 1.179, "median_distance_angstrom": 2.0}}, "Sn": {"O": {"number": 5.857, "median_distance_angstrom": 2.067}}, "Zn": {"O": {"number": 4.458, "median_distance_angstrom": 2.0}}}, "notes_on_the_results": {"remarks": ["Cell 4 gave no elastic constants. They came out unstable, which this method's noise can cause.", "HSE06's highest filled and lowest empty levels at Γ, which may be a defect's, lie 2.52, 1.99, 2.52, 2.51 eV apart in the cells. It puts the six levels on each side of the gap 1.22 eV further apart, on average, than r²SCAN does.", "No Tauc gap is given, since the fitted line ends below the cells' lowest transitions.", "The cells' own indices are 2.084, 2.068, 2.073, 2.097, and those cells' mean density is 6.013 g/cm³."]}, "run_times": ["r²SCAN response to a field in our DFT code, 4 runs (99 to 104 atoms): 24 to 38 s each on one H100."]}